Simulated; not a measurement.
{"material": "amorphous SiO₂/largely crystalline HfO₂ with an oxide layer of 75% Zr and 25% Lu", "family": "dipole layers between amorphous silica and largely crystalline hafnia", "design": {"dopant": "Zr", "codopant": "Lu", "share": 25}, "added_cations_1e14_per_cm2": {"Lu": 1.81, "Zr": 5.44}, "method": "Learned potentials made this structure. NEP89 quenched the two films, and PET-MAD relaxed them, and then, with every mass set to 25 u, melted the middle of the stack at 5000 K, held it at 3200 K for 4.5 ps, cooled it to 1400 K in 9 ps and then to 100 K, and relaxed it. r²SCAN at 500 eV (PAW, Γ point, dipole correction) then relaxed it for up to 12 steps, towards 0.12 eV/Å. Atoms tagged 0 stayed where the potentials put them, and those tagged 2 moved as one body. The undoped stacks' and crystalline oxides' values were calculated beforehand in the DFT code, with the same PAW files. A threshold shift is the vacuum step of a blank, which is the same stack with a layer of HfO₂, less this stack's.", "check_against_measurements": "This method missed its check: for six elements, differences between mean shifts were 0.32 V off, where 0.25 was allowed and predicting no change gives 0.44. That supports a large change's direction, and not its size. The other quantities are unchecked. No measured shift was compared for Lu. No measured shift was compared for Zr.", "limits": "There is no silicon channel, gate metal or fixed charge, and the layer was put at the interface by hand. The potentials have no explicit long-range electrostatics. PET-MAD's energies favour large dipoles more than r²SCAN's do, so it probably exaggerates differences between layers. The slab's free faces can set its gap. The melt's height is fixed by an assumed volume for each oxide, which the added thickness mostly repeats.", "note": "This is one small glass. Its step scatters from glass to glass by 0.6 to 1.2 V, depending on the layer, so only the mean of many is a prediction. A state's shares are as the DFT code divides it among the atoms, and another division would give other shares.", "zero_of_the_shifts": "The blank only adds HfO₂ to HfO₂, which should shift nothing, yet its vacuum step lies 0.26 ± 0.05 V from that of the stack with no layer, for an unknown cause. So the zero of these shifts is unsure by about that much, and those from the blank were mostly more negative than the measured ones. This layer's mean shift is negative from the blank and positive from the stack with no layer, so the calculation doesn't show which way it moves a threshold.", "threshold_shift_of_all_cells_V": {"mean": -0.093, "standard_error": 0.061, "cells": 127, "mean_from_the_stack_with_no_layer": 0.165}, "r2SCAN": {"vacuum_step_hafnia_less_silica_eV": -1.64, "slab_gap_eV": 4.097, "highest_filled_state_shares": {"O": 0.95, "Si": 0.0, "Hf": 0.05, "Zr": 0.0, "Lu": 0.0}, "lowest_empty_state_shares": {"O": 0.34, "Si": 0.01, "Hf": 0.14, "Zr": 0.49, "Lu": 0.02}, "threshold_shift_V": 0.302, "largest_force_left_eV_per_angstrom": 0.104, "dopants": {"Lu": {"effective_coordination_number": 5.37, "oxygen_bond_angstrom": 2.215, "share_of_its_oxygens_on_Si": 0.5, "share_of_its_oxygens_on_Hf": 0.42}, "Zr": {"effective_coordination_number": 5.32, "oxygen_bond_angstrom": 2.089, "share_of_its_oxygens_on_Si": 0.5, "share_of_its_oxygens_on_Hf": 0.43}}, "Si_O_Si_bridges": 40, "oxygens_on_one_Si": 16, "O_O_bonds": 0}, "structure_from_the_learned_potentials": {"cell_angstrom": [10.5, 10.5, 29.0], "elements": "O Si O O O O Si O O O Si O O O Si O O Si O Si O Si O O O Si O Si Si O Si Si O O O O Si O O O O O Si O O O O O Si Si Si Si O O O O O O O O Si O O Si Si Si O O Si O Si O Hf O O O Hf Hf Hf O O O Hf Hf O O O Hf Hf O O Hf O O O O Hf O O Hf Hf Hf O O O O O O Hf O Hf O O O O O Hf O Hf Hf O Hf O Hf O O O O O O Hf O Hf O O O O O Hf Hf O O O O Zr O O O O Lu O Zr O O Lu Zr O O O Zr O O Zr O O O Zr", "tags": "10101111011001011011101010001011110111000010000100101010010000010110110022222221112212211212111112211222112221112121212121212121221122121211121111111111111111111111111", "positions_angstrom": [[10.228, 2.999, 15.82], [9.276, 6.598, 8.761], [1.651, 10.039, 10.885], [2.996, 5.014, 5.044], [8.158, 2.505, 10.917], [9.219, 8.118, 11.419], [9.024, 3.844, 16.582], [7.794, 10.436, 15.419], [1.563, 6.036, 6.775], [8.872, 5.971, 10.175], [1.026, 9.819, 12.369], [9.256, 2.443, 7.329], [2.486, 1.594, 8.768], [9.146, 7.955, 18.076], [8.118, 1.306, 7.218], [8.077, 10.393, 10.687], [4.587, 5.94, 12.33], [5.619, 5.34, 8.315], [4.02, 0.111, 11.55], [3.217, 9.626, 10.499], [5.744, 1.904, 11.789], [3.418, 9.474, 7.298], [3.336, 2.549, 12.663], [8.483, 7.932, 8.243], [4.888, 0.96, 14.115], [4.455, 5.193, 5.747], [5.246, 6.572, 5.385], [1.819, 4.564, 6.111], [7.913, 8.977, 14.718], [4.248, 5.209, 7.405], [4.437, 1.332, 12.533], [1.035, 2.205, 9.42], [1.887, 4.93, 12.429], [10.097, 1.33, 9.556], [0.328, 7.123, 8.707], [7.006, 6.789, 11.721], [8.693, 9.543, 11.902], [1.46, 2.697, 10.883], [0.644, 3.569, 8.616], [4.739, 2.2, 7.461], [10.146, 8.079, 6.333], [4.772, 8.794, 6.722], [8.638, 6.613, 11.645], [6.522, 4.073, 7.796], [7.016, 1.912, 6.184], [3.622, 9.763, 8.901], [6.17, 6.789, 7.843], [7.678, 9.299, 13.142], [5.922, 2.996, 6.705], [5.887, 7.631, 6.469], [8.453, 1.269, 9.911], [8.675, 8.676, 6.817], [1.679, 0.172, 13.612], [8.685, 10.321, 6.866], [9.992, 10.366, 12.437], [0.257, 4.085, 6.008], [2.465, 3.141, 6.633], [9.367, 5.825, 12.815], [2.119, 8.528, 7.151], [7.323, 1.287, 8.632], [10.026, 3.853, 7.462], [3.101, 0.407, 6.565], [5.366, 3.873, 5.445], [5.902, 5.628, 11.478], [0.922, 7.451, 7.214], [7.058, 2.786, 12.073], [6.656, 4.324, 12.055], [9.201, 5.213, 7.862], [1.938, 3.295, 12.28], [5.484, 5.36, 9.915], [3.167, 1.871, 7.313], [7.318, 8.254, 5.979], [9.737, 2.481, 22.426], [8.382, 9.485, 23.887], [3.131, 5.981, 23.897], [8.382, 5.98, 23.888], [9.75, 5.98, 22.42], [7.08, 4.228, 23.526], [9.749, 9.482, 22.418], [9.453, 0.848, 18.307], [1.884, 3.777, 18.004], [4.245, 5.983, 20.268], [1.835, 7.73, 23.527], [7.087, 7.731, 23.518], [1.692, 2.496, 20.209], [8.323, 0.745, 21.936], [5.932, 2.483, 23.955], [3.094, 4.214, 16.462], [5.502, 9.492, 18.623], [3.073, 4.223, 21.946], [2.583, 2.211, 15.738], [1.827, 0.733, 23.534], [9.485, 3.947, 18.144], [4.192, 9.546, 20.27], [9.41, 6.05, 20.307], [7.015, 2.807, 19.702], [2.791, 7.601, 19.859], [0.679, 2.481, 23.956], [5.602, 4.228, 22.142], [3.972, 0.646, 16.07], [2.828, 4.256, 19.842], [4.497, 5.981, 22.424], [0.354, 4.228, 22.143], [5.942, 5.986, 23.946], [6.808, 7.861, 15.3], [9.492, 2.507, 20.308], [3.086, 7.733, 21.942], [5.601, 0.735, 22.142], [4.485, 2.482, 22.433], [0.289, 10.394, 15.969], [2.772, 0.662, 19.847], [1.773, 5.947, 19.724], [5.943, 9.48, 23.948], [4.42, 4.164, 18.447], [5.612, 7.733, 22.13], [4.109, 7.77, 18.274], [7.08, 0.734, 23.525], [6.961, 9.425, 20.071], [4.497, 9.483, 22.426], [0.321, 2.43, 18.733], [3.123, 2.484, 23.915], [8.211, 4.496, 19.777], [8.324, 4.222, 21.938], [5.439, 2.342, 18.584], [0.69, 5.984, 23.951], [1.658, 9.275, 19.687], [3.131, 9.484, 23.898], [4.235, 2.313, 20.25], [0.353, 0.735, 22.143], [3.072, 0.745, 21.947], [5.436, 6.036, 18.519], [1.075, 8.125, 17.067], [1.829, 4.228, 23.533], [8.374, 2.483, 23.906], [9.116, 5.284, 15.808], [0.364, 7.732, 22.133], [6.613, 7.757, 18.087], [8.337, 7.733, 21.933], [8.136, 0.75, 19.808], [8.113, 7.734, 19.859], [9.487, 9.504, 20.186], [0.689, 9.478, 23.949], [5.197, 2.325, 16.467], [6.852, 6.019, 20.089], [8.125, 6.94, 16.673], [7.728, 2.933, 16.406], [4.055, 0.706, 18.231], [0.766, 2.881, 13.367], [3.056, 7.433, 14.369], [4.495, 7.834, 15.866], [1.82, 5.083, 15.376], [0.881, 1.522, 14.96], [1.138, 8.282, 12.925], [2.915, 9.536, 15.785], [0.102, 4.801, 14.157], [2.839, 6.837, 12.511], [7.575, 2.391, 13.563], [6.644, 0.698, 18.396], [4.493, 5.782, 16.553], [0.179, 9.556, 18.222], [5.348, 9.763, 16.547], [7.317, 5.323, 17.761], [6.842, 1.635, 15.228], [3.354, 8.106, 11.036], [9.278, 8.177, 15.17], [1.443, 0.806, 18.27], [1.183, 8.695, 15.201]]}, "structure_after_r2SCAN": {"cell_angstrom": [10.5, 10.5, 29.0], "elements": "O Si O O O O Si O O O Si O O O Si O O Si O Si O Si O O O Si O Si Si O Si Si O O O O Si O O O O O Si O O O O O Si Si Si Si O O O O O O O O Si O O Si Si Si O O Si O Si O Hf O O O Hf Hf Hf O O O Hf Hf O O O Hf Hf O O Hf O O O O Hf O O Hf Hf Hf O O O O O O Hf O Hf O O O O O Hf O Hf Hf O Hf O Hf O O O O O O Hf O Hf O O O O O Hf Hf O O O O Zr O O O O Lu O Zr O O Lu Zr O O O Zr O O Zr O O O Zr", "tags": "10101111011001011011101010001011110111000010000100101010010000010110110022222221112212211212111112211222112221112121212121212121221122121211121111111111111111111111111", "positions_angstrom": [[10.191, 3.147, 15.621], [9.276, 6.598, 8.761], [1.691, 9.972, 10.842], [2.996, 5.014, 5.044], [8.248, 2.461, 10.926], [9.252, 8.106, 11.352], [8.998, 4.038, 16.363], [8.236, 10.648, 15.24], [1.563, 6.036, 6.775], [8.823, 5.954, 10.145], [1.065, 9.762, 12.319], [9.256, 2.443, 7.329], [2.486, 1.594, 8.768], [9.383, 8.265, 17.809], [8.118, 1.306, 7.218], [8.115, 10.349, 10.55], [4.646, 5.879, 12.379], [5.619, 5.34, 8.315], [4.038, 0.131, 11.517], [3.266, 9.607, 10.49], [5.778, 1.932, 11.613], [3.418, 9.474, 7.298], [3.393, 2.644, 12.493], [8.483, 7.932, 8.243], [4.898, 1.116, 13.981], [4.455, 5.193, 5.747], [5.246, 6.572, 5.385], [1.819, 4.564, 6.111], [8.183, 9.187, 14.548], [4.248, 5.209, 7.405], [4.476, 1.416, 12.402], [1.026, 2.178, 9.372], [1.918, 4.981, 12.194], [10.115, 1.285, 9.484], [0.328, 7.123, 8.707], [7.012, 6.807, 11.729], [8.752, 9.554, 11.771], [1.44, 2.638, 10.83], [0.644, 3.569, 8.616], [4.739, 2.2, 7.461], [10.146, 8.079, 6.333], [4.772, 8.794, 6.722], [8.637, 6.619, 11.606], [6.522, 4.073, 7.796], [7.016, 1.912, 6.184], [3.622, 9.763, 8.901], [6.17, 6.789, 7.843], [7.731, 9.426, 13.014], [5.922, 2.996, 6.705], [5.887, 7.631, 6.469], [8.485, 1.263, 9.868], [8.675, 8.676, 6.817], [1.696, 0.121, 13.574], [8.685, 10.321, 6.866], [10.051, 10.36, 12.322], [0.257, 4.085, 6.008], [2.465, 3.141, 6.633], [9.401, 5.836, 12.743], [2.119, 8.528, 7.151], [7.323, 1.287, 8.632], [10.026, 3.853, 7.462], [3.101, 0.407, 6.565], [5.366, 3.873, 5.445], [5.944, 5.611, 11.476], [0.922, 7.451, 7.214], [7.094, 2.762, 12.028], [6.742, 4.316, 12.006], [9.201, 5.213, 7.862], [1.976, 3.351, 12.134], [5.482, 5.37, 9.919], [3.167, 1.871, 7.313], [7.318, 8.254, 5.979], [9.964, 2.873, 22.109], [8.609, 9.877, 23.57], [3.358, 6.372, 23.58], [8.609, 6.372, 23.571], [9.977, 6.372, 22.102], [7.307, 4.62, 23.208], [9.976, 9.874, 22.101], [9.695, 1.214, 18.015], [2.16, 4.116, 17.657], [4.455, 6.406, 19.961], [2.062, 8.122, 23.209], [7.314, 8.123, 23.201], [1.919, 2.89, 19.893], [8.55, 1.137, 21.619], [6.159, 2.875, 23.637], [3.45, 4.482, 16.147], [5.757, 9.898, 18.306], [3.3, 4.615, 21.628], [2.472, 2.365, 15.458], [2.054, 1.125, 23.216], [9.62, 4.23, 17.861], [4.453, 9.922, 19.957], [9.623, 6.422, 19.985], [7.236, 3.152, 19.43], [3.013, 7.995, 19.511], [0.906, 2.873, 23.639], [5.829, 4.62, 21.824], [3.915, 0.993, 15.876], [3.035, 4.647, 19.525], [4.724, 6.373, 22.107], [0.581, 4.62, 21.826], [6.169, 6.378, 23.629], [7.049, 8.136, 15.162], [9.738, 2.872, 20.0], [3.313, 8.125, 21.625], [5.828, 1.127, 21.825], [4.712, 2.874, 22.116], [0.492, 10.466, 15.914], [3.0, 1.037, 19.56], [2.0, 6.329, 19.413], [6.17, 9.871, 23.631], [4.66, 4.566, 18.193], [5.839, 8.124, 21.813], [4.377, 8.184, 17.95], [7.307, 1.126, 23.208], [7.193, 9.863, 19.724], [4.724, 9.874, 22.109], [0.568, 2.793, 18.4], [3.35, 2.876, 23.597], [8.413, 4.872, 19.495], [8.551, 4.614, 21.62], [5.65, 2.748, 18.275], [0.917, 6.376, 23.633], [1.904, 9.68, 19.47], [3.358, 9.876, 23.581], [4.475, 2.693, 19.938], [0.58, 1.127, 21.826], [3.299, 1.136, 21.63], [5.649, 6.424, 18.255], [1.368, 8.296, 17.016], [2.056, 4.62, 23.216], [8.601, 2.875, 23.588], [9.193, 5.457, 15.564], [0.591, 8.124, 21.816], [6.856, 8.121, 17.807], [8.564, 8.125, 21.615], [8.363, 1.189, 19.476], [8.327, 8.124, 19.564], [9.714, 9.869, 19.89], [0.916, 9.87, 23.632], [5.05, 2.801, 16.192], [7.062, 6.417, 19.821], [8.375, 7.183, 16.446], [7.662, 3.154, 16.285], [4.307, 1.05, 17.969], [0.812, 2.962, 13.229], [3.271, 7.736, 14.241], [4.788, 8.206, 15.613], [2.153, 5.262, 14.949], [0.788, 1.609, 14.794], [1.185, 8.233, 12.888], [3.161, 9.717, 15.773], [0.244, 4.907, 14.016], [2.931, 6.838, 12.5], [7.515, 2.325, 13.532], [6.886, 1.118, 17.999], [4.719, 6.134, 16.276], [0.409, 9.854, 17.998], [5.659, 10.35, 16.146], [7.502, 5.609, 17.541], [6.872, 1.586, 15.248], [3.451, 8.089, 11.03], [9.524, 8.322, 14.945], [1.696, 1.156, 17.978], [1.472, 8.795, 15.114]]}, "run_times": ["melt and quench of 2 cells with the learned potential PET-MAD, 64 runs (167 atoms): 2,313 to 8,141 s each on 4 vCPUs (AMD EPYC, Intel Xeon).", "r²SCAN relaxation, 128 runs (167 atoms): 123 to 738 s each on 16 vCPUs (AMD EPYC, Intel Xeon).", "HSE06 single point, 4 runs (167 atoms): 659 to 696 s each on 16 vCPUs (AMD EPYC)."]}